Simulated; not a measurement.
{"film": "amorphous In–Ga–Zn oxide (In:Ga:Zn = 1:1:4)", "defect": "one added F", "series": "Added F atoms in amorphous In–Ga–Zn oxide (In:Ga:Zn = 1:1:4), from site to site", "method": "Plane-wave PAW DFT in our DFT code, at the one k-point (¼, ¼, ¼) and at the film's own fixed lattice. r²SCAN found the structures, with the middle of a smooth cutoff at 330 eV in the searches and then at 540 eV. HSE06, DD-PBE0 and HISS are single points at those structures, at 510 eV. DD-PBE0 has 1/ε∞ = 0.272 of exact exchange, by the film's calculated ε∞, and HISS is a double range-separated hybrid. An even number of electrons was relaxed without spin, and then tested for a lower magnetic state in r²SCAN, but not in the hybrids. \"HSE06, relaxed\" is no single point, but has each structure converged again in HSE06. At each charge DFT relaxed starting structures about the site. Where a first round of those gave a form of the wanted sort, with an even number of electrons, a learned potential proposed more. The lowest form of that sort was taken, which needn't be the lowest in the cell. Where hops were searched, it then settled, step by step, into any lower minimum that it reaches with its charge kept, either over less than 0.2 eV or, if that minimum is no hop away, by a way no higher than its lowest hop. The film wasn't annealed about it. Only the ion F⁻ was searched, between the film's atoms or in the place of an O that it pushes out. The first starts lay within about 3.5 Å of the chosen O, and were followed wherever they relaxed to. A formation energy has the Fermi level at the same method's conduction edge, counts F from ½F₂ at rest, and has Kumagai and Oba's correction for a charge's images. The edges are from a 2×2×2 mesh through Γ. Electrons that spread over more than a quarter of the atoms are the band's, and give no value. Atoms' charges and spins, lengths and harmonic wavenumbers are r²SCAN's, the last with all but the defect's own atoms held. A free energy adds the ideal gases, those atoms' modes and an O₂'s spin states, less the chosen O's three modes for each O of the film that those atoms include or replace, and no other change in the film's vibrations or edges. To see whether the glass itself had relaxed, each of r²SCAN's forms was undone and relaxed, which can miss a gain. A form one hop away wasn't, and may include one. It's the end of a hop that was recorded, and others may end lower. In, Ga and Zn count as bonded to O, F or N within 2.65, 2.35 and 2.5 Å, and to Cl within 0.35 more. Two anions are bonded within 2.1 Å, or 2.3 with Cl. A metal's count of O leaves out an added O₂. Its bond to O is broken or made if it passes that length by 0.15 Å on both sides. Coordinates are in Å from the middle of the defect's anions, or from the O that has most of a lone hole, as are a form's distances to the chosen site and to other forms. The film's change leaves out any atom that is added or taken out, with its bonds.", "film's_making": "The film is modelled by 6 cubic, periodic and stoichiometric cells of 156 atoms, with no surface and no hydrogen of their own. A learned potential cooled each from a melt, at 10 K/ps from 1,900 to 700 K, at no pressure. 2 more of this film's cells were dropped for beginning to crystallise. r²SCAN relaxed the cells to zero pressure, though a cube keeps a shear stress of about 1 GPa, and aged them: it put a vacancy (neutral, and +2) or a proton at each O, or a hydride beside each metal atom, relaxed, undid that and relaxed again, and kept any form that was over 0.04 eV lower with no O–O or metal–metal bond. A wider search can still find lower ones. A sputtered or ALD film isn't made so, and its structure may differ.", "known_errors": "At 30 sites of ten such defects in three compositions, r²SCAN's search was repeated with up to twice the starts and other random shakes. Of their 55 forms, 51 kept their energy within 0.05 eV. The other four differed by 0.3 to 0.5 eV (20 to 35% of r²SCAN's mean gap), two each way, so a search can miss a lower form. In cells four times as large, relaxed again in r²SCAN at the lower cutoff and with no new search, 55 formation energies moved by 0.13 eV, and 39 levels by 0.12 (root mean squares; both about 9% of that gap). Those of charged added O, of two holes and of two trapped electrons moved by up to 0.5. At the same structures, 16 r²SCAN levels differed in VASP by 0.04 eV, and 47 formation energies by 0.08 (root mean squares; 3 and 6% of that gap).", "lab_check": "No energy or level of this defect in an amorphous film was compared with a measurement, so those and their trends with composition are unchecked. In crystals, the enthalpies of making ZnF₂ and GaF₃ from their metals' oxides and F₂, with O₂ given off, were compared with measured ones, at 298 K and with r²SCAN's harmonic modes. HSE06's were 2.5% off (0.05 eV for each F; a root mean square), within our bar of 0.2 eV, r²SCAN's and DD-PBE0's 3%, and HISS's 6%. HSE06's gap of amorphous InGaZnO₄ is 21% under measured ones, and DD-PBE0's and HISS's are 8 to 9% over.", "cell": {"atoms": "In12 Ga12 Zn48 O84", "side_Å": 12.52, "film's_density_g/cm³": 5.7}, "site": "cell 4, site 130, an O that was chosen at random, apart from its cell's others", "cell's_gap_eV": {"r²SCAN": 1.25, "HSE06": 2.41, "DD-PBE0": 3.32, "HISS": 3.31, "HSE06, relaxed": 2.46}, "calculated_static_permittivity_in_the_correction": 12.2, "charges": [{"charge": "−1", "starting_structures": "45", "it_is": "a fluoride ion", "its_anions": [{"atom": "F", "its_metals_(and_how_many_O_each_has)": "Zn at 2.04 Å (4 O), Zn at 2.26 Å (4 O), Zn at 2.43 Å (4 O), In at 2.50 Å (5 O)", "Bader_charge_e": -0.81}], "from_the_chosen_site_Å": 3.9, "film's_change": {"furthest_move": "Zn by 0.61 Å", "move_over_0.5_Å": "2 Zn", "bonds_broken": "2 Zn–O", "bonds_made": "1 Zn–O"}, "atoms_within_3.5_Å_xyz": "F 0.00 0.00 0.00; Zn 1.99 -0.44 -0.05; Zn -1.57 -0.96 1.32; Zn -1.04 2.12 0.61; In 0.63 0.68 -2.32; Zn 0.11 -2.53 -0.85; O 1.20 -1.38 -1.97; O 0.17 2.51 -0.97; O -2.35 0.81 1.16; O 1.44 -2.27 0.73; O -0.36 -0.79 2.80; O 2.58 0.88 -1.35; Ga 1.26 -1.46 2.41; O -1.38 0.39 -2.78; O -1.44 -2.77 0.34; O 2.50 -0.10 1.97", "its_own_atoms'_wavenumbers_cm⁻¹": [335, 238, 168], "formation_energy_eV": {"r²SCAN": -3.36, "HSE06": -3.32, "DD-PBE0": -3.74, "HISS": -3.89, "HSE06, relaxed": -3.34}, "of_which_the_images'_correction_in_r²SCAN_eV": 0.12, "to_add_for_a_free_energy_eV": {"against": "1 bar of F₂", "100 °C": 0.31}}], "note_on_the_runs": "A run of rough relaxations has up to four, with the time of all and the steps of the longest.", "run_times": ["rough r²SCAN relaxations of a search, in our DFT code, 13 runs (156 to 157 atoms): 97 to 1,876 s each on 4 vCPUs (AMD EPYC, Intel Xeon).", "relaxations with a learned potential, and not DFT (157 atoms): 4 s on one shared H100.", "r²SCAN relaxation and single point, in our DFT code, 2 runs (156 to 157 atoms): 164 to 420 s each on 8 vCPUs (AMD EPYC, Intel Xeon).", "single points in HSE06, DD-PBE0, HISS, with the search for lower states, in our DFT code (157 atoms): 61 s on one H100.", "HSE06 relaxation and single point, in our DFT code (157 atoms): 22 s on one H100.", "r²SCAN force constants by finite differences, in our DFT code, 2 runs (156 to 157 atoms): 229 to 469 s each on 8 vCPUs (AMD EPYC, Intel Xeon).", "the molecule F₂ in each method, with its modes, in our DFT code (2 atoms): 183 s on 8 vCPUs (AMD EPYC).", "rough r²SCAN relaxations of a search, in our DFT code (156 atoms): 9 s on one H200.", "r²SCAN relaxation and single point, in our DFT code (156 atoms): 16 s on one H200.", "single points in HSE06, DD-PBE0, HISS, with the search for lower states, in our DFT code (156 atoms): 35 s on one H200.", "HSE06 relaxation and single point, in our DFT code (156 atoms): 25 s on one H200.", "single points in r²SCAN, HSE06, DD-PBE0, HISS, with the search for lower states, in our DFT code (156 atoms): 97 s on one H200.", "single points in HSE06, with the search for lower states, in our DFT code (156 atoms): 31 s on one H200."]}